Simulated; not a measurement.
{"formula": "SnAs3Te6", "space_group": "P2_1/m", "property": "orbital make-up of the electronic states", "method": {"name": "r²SCAN+rVV10, with Löwdin's projections of the states", "program": "our DFT code", "known_error": "In our tests on 61 crystals, our DFT code and VASP agreed within 0.05 eV on a centre and 1 point on a share nine times in ten, but another choice of orbitals often changes a share by 10 to 60% of itself, and typically moves a centre by 0.1 eV, or by 0.3 for an early metal's d and 0.7 for a metal's p."}, "notes": ["Our DFT code projects the states on free atoms' orbitals, made orthogonal by Löwdin's method, and our own script averages over energy, so counts and shares are approximate.", "A shell's centre is the mean energy of the middle 80% of its filled states, over all its element's atoms, and its marks are the means around their 10% and 90% points. Its count includes its share of the bonds, so a formally empty shell has one too.", "Energies are from the Fermi level, and states are counted down to −17 eV. A shell may have gaps between its marks, so its centre is a mean and needn't be a level. Weight in a distant band can pull a mark far out, and the centre too.", "Densities of states are of both spins, and are converged to about 5%, except beside narrow peaks and in dips. Those at the Fermi level are averaged over about 0.1 eV, so beside a steep edge they take in its tail.", "The rest of the states lies in shells that aren't named, such as most elements' outer s, or in no orbital, as between the atoms.", "These states are calculated without spin–orbit coupling, which would split Sn 5p and Te 5p."], "caution": "The crystal's structure or ground state is in some doubt; see the notes after the results.", "values": {"filled_shells": {"Sn 5s": {"electrons_per_atom": 1.7, "centre_eV": -6.78, "lower_mark_eV": -11.2, "upper_mark_eV": -1.0}, "Sn 5p": {"electrons_per_atom": 2.2, "centre_eV": -4.44, "lower_mark_eV": null, "upper_mark_eV": -1.6}, "As 4s": {"electrons_per_atom": 1.9, "centre_eV": -10.72, "lower_mark_eV": -13.6, "upper_mark_eV": -3.5}, "As 4p": {"electrons_per_atom": 3.0, "centre_eV": -3.92, "lower_mark_eV": -9.1, "upper_mark_eV": -1.7}, "Te 5s": {"electrons_per_atom": 1.9, "centre_eV": -11.05, "lower_mark_eV": -13.2, "upper_mark_eV": -6.6}, "Te 5p": {"electrons_per_atom": 4.1, "centre_eV": -2.66, "lower_mark_eV": -6.2, "upper_mark_eV": -0.7}}, "states_at_the_fermi_level_per_eV_per_atom": 0.28, "mean_states_per_eV_per_atom_in_ranges_from_the_fermi_level": {"−1.5 to 0 eV": 0.63, "−0.3 to 0 eV": 0.4, "0 to 0.3 eV": 0.17, "0 to 1.5 eV": 0.26}, "shares_at_the_fermi_level_percent": {"Te 5p": 67, "Sn 5s": 13, "As 4p": 8, "As 4s": 4, "Sn 5p": 3, "Te 5s": 1, "the rest": 3}, "states_at_the_fermi_level_per_eV_per_atom_of_its_element": {"Sn 5s": 0.38, "Sn 5p": 0.093, "As 4s": 0.042, "As 4p": 0.075, "Te 5s": 0.005, "Te 5p": 0.32}}, "structure": {"cell": {"a": 15.183, "b": 4.057, "c": 10.047, "beta": 97.89}, "sites": [["Sn", "2e", -0.0597, 0.25, 0.138], ["As", "2e", 0.1325, 0.25, 0.5546], ["As", "2e", 0.4311, 0.25, 0.3659], ["As", "2e", 0.7028, 0.25, 0.9174], ["Te", "2e", 0.1277, 0.25, 1.0619], ["Te", "2e", 0.438, 0.25, 0.6379], ["Te", "2e", 0.4142, 0.25, 0.061], ["Te", "2e", 0.7098, 0.25, 0.6572], ["Te", "2e", 0.7806, 0.25, 0.293], ["Te", "2e", 0.9788, 0.25, 0.6531]], "relaxed_in": "r²SCAN+rVV10", "starting_structure": "a calculated one from the Alexandria database"}, "ground_state": {"method": "r²SCAN+rVV10", "program": "our DFT code", "energy_above_hull_meV_per_atom": 30, "magnetic_order": "none"}, "notes_on_the_results": {"notes": ["Part of Sn 5p lies far down, among the s bands, which pull its lower mark down to −11.8 eV, so that isn't given as a value.", "Within 1.5 eV of the Fermi level the density of states, per eV and atom and averaged over about 0.1 eV, is highest (0.83) at −1.05 eV. Within 1.5 eV of the Fermi level it is lowest (0.061) at +0.65 eV.", "The remaining notes are on the crystal's structure and ground state.", "The crystal's relaxation moved far from the starting structure."]}, "run_times": {"this_property": ["Our DFT code, r²SCAN+rVV10 single point with density of states (20 atoms, 108 k-points, 560-point k-mesh for the density of states): 2.3 min on 16 vCPUs (Intel Xeon)."]}}